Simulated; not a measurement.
{"formula": "Sr2CrMoO6", "space_group": "P2_1/c", "property": "magnetocrystalline anisotropy and orbital moments", "method": {"name": "r²SCAN with spin–orbit coupling, by second variation with a local stand-in for r²SCAN's exchange–correlation kernel in the spins' response", "program": "dft", "known_error": "On insulators with first-row d³ or high-spin d⁵ ions in our tests, it missed the measured anisotropy by up to 0.35 meV per magnetic atom."}, "notes": ["The finest k-mesh has 1,280 points, with 137 empty bands and a smearing of 0.1 eV.", "An element's sites are numbered as they come in the structure.", "The remaining notes are on the crystal's structure and ground state.", "The gap in r²SCAN+U may be too narrow, but a U on Mo or W can also open a gap in a crystal that is really a metal.", "r²SCAN+U can choose the wrong magnetic order, or give one to a crystal that really has none."], "caution": "Some of these results are doubtful; see the notes after them.", "values": {"anisotropy_constant_MJ_per_m3": null}, "structure": {"cell": {"a": 5.544, "b": 5.517, "c": 9.651, "beta": 125.2}, "sites": [["Sr", "4e", 0.2497, 0.0035, 0.7492], ["Cr", "2a", 0, 0, 0], ["Mo", "2d", 0.5, 0, 0.5], ["O", "4e", 0.2148, -0.0007, 0.2489], ["O", "4e", 0.2605, 0.7457, 0.0186], ["O", "4e", 0.2779, 0.2494, 0.0161]], "relaxed_in": "r²SCAN+U (U = 1 eV on Cr and 2.7 eV on Mo)", "starting_structure": "a calculated one from the Alexandria database"}, "ground_state": {"method": "r²SCAN+U", "program": "dft", "energy_above_hull_meV_per_atom": 0, "magnetic_order": "ferrimagnetic"}, "notes_on_the_results": {"notes": ["None of the figures below is given as a value, since r²SCAN loses the gap that the crystal has in its ground state.", "Spin–orbit coupling is added to the collinear state by second variation. In r²SCAN the spin moments within atomic spheres are Cr 2.21, Mo −0.43 μB. This calculation leaves out the U, so its moments and gap differ from the ground state's. The net spin moment gives μ₀M = 0.19 T. The magnetic atoms are taken to be those of Cr and Mo.", "The easiest direction comes out as [0.88 0 1]. Spins along [1 0 0.06] cost 0.0061 meV per magnetic atom more, and along b, the hardest, 0.0396. The barrier between the first two is K = 0.0161 MJ/m³, to within about 0.0245 from the k-points and their smearing.", "Orbital moments within atomic spheres, in second variation, with the spins along [0.88 0 1] and then along [1 0 0.06], and positive where parallel to the atom's spin: Cr −0.024 and −0.021; Mo −0.051 and −0.051; O1 0.003 and 0.000 μB.", "In the calculated order, spins are opposed in all of the Cr–Mo pairs at 3.91 Å and in all at 3.94 Å. The real crystal's pattern can be another."]}, "run_times": {"this_property": ["r²SCAN single point with force-theorem magnetic anisotropy, 3 runs (20 atoms, spin-polarised): from 46 s (75 k-points) to 4.4 min (160 k-points, 1,280-point k-mesh for the non-self-consistent bands) on 16 vCPUs (AMD EPYC), summing to 6.3 min.", "pymatgen, Ewald sums of magnetic dipoles: 1 s on 4 vCPUs (AMD EPYC).", "Together these used 1.7 vCPU-hours."]}}